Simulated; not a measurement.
{"series": "F on O in cubic SrTiO₃", "what_changes": "the dopant's concentration, and with it the shape of its ordered array", "about": "These values are gathered from the members' own records, and the series may have further members that aren't given here. A pair of members is compared in the methods that have both. The methods disagree on it if two put it in opposite orders, each by more than any stated margin, and it's otherwise too close to tell if one is within that margin. Signs are counted likewise. A percentage is null where the mean size is within the margin. Agreement between methods doesn't show that they're right.", "quantities": [{"quantity": "free electrons for each dopant, with holes negative", "methods_and_checks": ["Plane-wave PAW calculations in VASP 6.6.1 (our patched build) of ordered supercells with the undoped lattice, on r²SCAN's structures (with rVV10 in a layered host), with no spin–orbit coupling. Our own script unfolds their bands onto the host's."], "members": [{"member": "1.23% of the O sites (6.2×10²⁰ cm⁻³)", "note": "Some starts went lower by distorting the host throughout the cell, and those forms weren't taken.", "r²SCAN": 1.0, "TASK": 1.0, "LAK": 1.0}, {"member": "2.08% of the O sites (1.0×10²¹ cm⁻³)", "note": "Some starts went lower by distorting the host throughout the cell, and those forms weren't taken.", "HSE06": 1.0, "r²SCAN": 1.0, "TASK": 1.0, "LAK": 1.0}, {"member": "4.17% of the O sites (2.1×10²¹ cm⁻³)", "note": "Some starts went lower by distorting the host throughout the cell, and those forms weren't taken. ", "HSE06": 1.0, "r²SCAN": 1.0, "TASK": 1.0, "LAK": 1.0}], "agreement": {"margin": 0.15, "all methods": {"on_each_member's_sign": {"agree": 3, "disagree": 0}, "on_each_pair's_order": {"agree": 0, "disagree": 0, "too_close_to_tell": 3}}, "TASK against r²SCAN": {"on_each_member's_sign": {"agree": 3, "disagree": 0}, "on_each_pair's_order": {"agree": 0, "disagree": 0, "too_close_to_tell": 3}, "mean_difference": 0.0, "mean_absolute_difference_as_percent_of_the_mean_size": 0.0, "mean_absolute_difference_in_changes_between_members_as_percent_of_their_mean_size": null}, "LAK against r²SCAN": {"on_each_member's_sign": {"agree": 3, "disagree": 0}, "on_each_pair's_order": {"agree": 0, "disagree": 0, "too_close_to_tell": 3}, "mean_difference": 0.0, "mean_absolute_difference_as_percent_of_the_mean_size": 0.0, "mean_absolute_difference_in_changes_between_members_as_percent_of_their_mean_size": null}, "HSE06 against r²SCAN": {"on_each_member's_sign": {"agree": 2, "disagree": 0}, "on_each_pair's_order": {"agree": 0, "disagree": 0, "too_close_to_tell": 1}, "mean_difference": 0.0, "mean_absolute_difference_as_percent_of_the_mean_size": 0.0, "mean_absolute_difference_in_changes_between_members_as_percent_of_their_mean_size": null}}}, {"quantity": "the change in the gap between the host's band edges, at the undoped lattice, in eV", "methods_and_checks": ["Plane-wave PAW calculations in VASP 6.6.1 (our patched build) of ordered supercells with the undoped lattice, on r²SCAN's structures (with rVV10 in a layered host), with no spin–orbit coupling. Our own script unfolds their bands onto the host's. None of these functionals has the carriers' dynamical screening, which narrows a real doped crystal's gap, and only the hybrid has part of their exchange. The gap's narrowing by carriers missed our check: for Si in β-Ga₂O₃ and Zn in GaAs, HSE06 gave only about 12% of that inferred from measurements, and the meta-GGAs about 5%. For 11 isovalent dopants in tetrahedral hosts and In₂O₃, HSE06's change of gap, with the lattice free, always had the measured sign, and a median error of 0.02 eV, or 18% (15 to 34% in the meta-GGAs). It missed our check on the differences between one host's dopants. The array's shape matters. For 147 dopants in two shapes of cell, scaled to one concentration, r²SCAN's change of gap differed by a median of 0.012 eV (28% of it), and for one in ten by over 0.04 eV, or more than its own size. The edges are the host's own, at R and at Γ, and each is the mean of any states that the dopant splits, at one k-point of the cell. Its own states, a split-off one or another valley may lie further into the gap."], "members": [{"member": "1.23% of the O sites (6.2×10²⁰ cm⁻³)", "note": "Some starts went lower by distorting the host throughout the cell, and those forms weren't taken.", "r²SCAN": 0.079, "TASK": 0.087, "LAK": 0.079}, {"member": "2.08% of the O sites (1.0×10²¹ cm⁻³)", "note": "Some starts went lower by distorting the host throughout the cell, and those forms weren't taken.", "HSE06": 0.109, "r²SCAN": 0.137, "TASK": 0.151, "LAK": 0.135}, {"member": "4.17% of the O sites (2.1×10²¹ cm⁻³)", "note": "Some starts went lower by distorting the host throughout the cell, and those forms weren't taken. ", "HSE06": 0.157, "r²SCAN": 0.209, "TASK": 0.257, "LAK": 0.216}], "agreement": {"margin": 0.01, "all methods": {"on_each_member's_sign": {"agree": 3, "disagree": 0}, "on_each_pair's_order": {"agree": 3, "disagree": 0}}, "TASK against r²SCAN": {"on_each_member's_sign": {"agree": 3, "disagree": 0}, "on_each_pair's_order": {"agree": 3, "disagree": 0}, "mean_difference": 0.0233, "mean_absolute_difference_as_percent_of_the_mean_size": 16.5, "mean_absolute_difference_in_changes_between_members_as_percent_of_their_mean_size": 30.8}, "LAK against r²SCAN": {"on_each_member's_sign": {"agree": 3, "disagree": 0}, "on_each_pair's_order": {"agree": 3, "disagree": 0}, "mean_difference": 0.00167, "mean_absolute_difference_as_percent_of_the_mean_size": 2.1, "mean_absolute_difference_in_changes_between_members_as_percent_of_their_mean_size": 6.9}, "HSE06 against r²SCAN": {"on_each_member's_sign": {"agree": 2, "disagree": 0}, "on_each_pair's_order": {"agree": 1, "disagree": 0}, "mean_difference": -0.04, "mean_absolute_difference_as_percent_of_the_mean_size": 23.1, "mean_absolute_difference_in_changes_between_members_as_percent_of_their_mean_size": 33.3}}}, {"quantity": "the change in the gap once the lattice is free, in eV", "methods_and_checks": ["Plane-wave PAW calculations in VASP 6.6.1 (our patched build) of ordered supercells with the undoped lattice, on r²SCAN's structures (with rVV10 in a layered host), with no spin–orbit coupling. Our own script unfolds their bands onto the host's. None of these functionals has the carriers' dynamical screening, which narrows a real doped crystal's gap, and only the hybrid has part of their exchange. The gap's narrowing by carriers missed our check: for Si in β-Ga₂O₃ and Zn in GaAs, HSE06 gave only about 12% of that inferred from measurements, and the meta-GGAs about 5%. For 11 isovalent dopants in tetrahedral hosts and In₂O₃, HSE06's change of gap, with the lattice free, always had the measured sign, and a median error of 0.02 eV, or 18% (15 to 34% in the meta-GGAs). It missed our check on the differences between one host's dopants. The array's shape matters. For 147 dopants in two shapes of cell, scaled to one concentration, r²SCAN's change of gap differed by a median of 0.012 eV (28% of it), and for one in ten by over 0.04 eV, or more than its own size. The edges are the host's own, at R and at Γ, and each is the mean of any states that the dopant splits, at one k-point of the cell. Its own states, a split-off one or another valley may lie further into the gap. To that is added the undoped host's change of gap, in r²SCAN, under the strain that would free the doped cell."], "members": [{"member": "1.23% of the O sites (6.2×10²⁰ cm⁻³)", "note": "Some starts went lower by distorting the host throughout the cell, and those forms weren't taken.", "r²SCAN": 0.076, "TASK": 0.084, "LAK": 0.075}, {"member": "2.08% of the O sites (1.0×10²¹ cm⁻³)", "note": "Some starts went lower by distorting the host throughout the cell, and those forms weren't taken.", "HSE06": 0.102, "r²SCAN": 0.13, "TASK": 0.144, "LAK": 0.129}, {"member": "4.17% of the O sites (2.1×10²¹ cm⁻³)", "note": "Some starts went lower by distorting the host throughout the cell, and those forms weren't taken. ", "HSE06": 0.144, "r²SCAN": 0.196, "TASK": 0.244, "LAK": 0.203}], "agreement": {"margin": 0.01, "all methods": {"on_each_member's_sign": {"agree": 3, "disagree": 0}, "on_each_pair's_order": {"agree": 3, "disagree": 0}}, "TASK against r²SCAN": {"on_each_member's_sign": {"agree": 3, "disagree": 0}, "on_each_pair's_order": {"agree": 3, "disagree": 0}, "mean_difference": 0.0233, "mean_absolute_difference_as_percent_of_the_mean_size": 17.4, "mean_absolute_difference_in_changes_between_members_as_percent_of_their_mean_size": 33.3}, "LAK against r²SCAN": {"on_each_member's_sign": {"agree": 3, "disagree": 0}, "on_each_pair's_order": {"agree": 3, "disagree": 0}, "mean_difference": 0.00167, "mean_absolute_difference_as_percent_of_the_mean_size": 2.2, "mean_absolute_difference_in_changes_between_members_as_percent_of_their_mean_size": 6.7}, "HSE06 against r²SCAN": {"on_each_member's_sign": {"agree": 2, "disagree": 0}, "on_each_pair's_order": {"agree": 1, "disagree": 0}, "mean_difference": -0.04, "mean_absolute_difference_as_percent_of_the_mean_size": 24.5, "mean_absolute_difference_in_changes_between_members_as_percent_of_their_mean_size": 36.4}}}, {"quantity": "the Fermi level's depth into the conduction band, in eV", "methods_and_checks": ["Plane-wave PAW calculations in VASP 6.6.1 (our patched build) of ordered supercells with the undoped lattice, on r²SCAN's structures (with rVV10 in a layered host), with no spin–orbit coupling. Our own script unfolds their bands onto the host's. The rise of the absorption edge, or of the Fermi level over the valence edge, missed our check: for 10 donors in oxides and GaN, HSE06's was always above the measured one, by a median of 0.24 eV, or 82%, and the meta-GGAs' by 0.23 to 0.29 eV. It had the right order in 39 of the 41 pairs of one lab's samples that differ by over 0.05 eV. Between two shapes of cell, for 120 donors and acceptors in r²SCAN, the dopant's effect on the Fermi level differed by a median of 0.006 eV (2% of its depth), and for one in ten by over 0.04 eV (9%). Its effect on the mass differed by under 4% of the mass for nine in ten."], "members": [{"member": "1.23% of the O sites (6.2×10²⁰ cm⁻³)", "note": "Some starts went lower by distorting the host throughout the cell, and those forms weren't taken.", "r²SCAN": 0.11, "TASK": 0.101, "LAK": 0.107}, {"member": "2.08% of the O sites (1.0×10²¹ cm⁻³)", "note": "Some starts went lower by distorting the host throughout the cell, and those forms weren't taken.", "HSE06": 0.174, "r²SCAN": 0.15, "TASK": 0.136, "LAK": 0.146}, {"member": "4.17% of the O sites (2.1×10²¹ cm⁻³)", "note": "Some starts went lower by distorting the host throughout the cell, and those forms weren't taken. ", "HSE06": 0.244, "r²SCAN": 0.208, "TASK": 0.192, "LAK": 0.201}], "agreement": {"margin": 0.03, "all methods": {"on_each_member's_sign": {"agree": 3, "disagree": 0}, "on_each_pair's_order": {"agree": 3, "disagree": 0}}, "TASK against r²SCAN": {"on_each_member's_sign": {"agree": 3, "disagree": 0}, "on_each_pair's_order": {"agree": 3, "disagree": 0}, "mean_difference": -0.013, "mean_absolute_difference_as_percent_of_the_mean_size": 8.3, "mean_absolute_difference_in_changes_between_members_as_percent_of_their_mean_size": 7.1}, "LAK against r²SCAN": {"on_each_member's_sign": {"agree": 3, "disagree": 0}, "on_each_pair's_order": {"agree": 3, "disagree": 0}, "mean_difference": -0.00467, "mean_absolute_difference_as_percent_of_the_mean_size": 3.0, "mean_absolute_difference_in_changes_between_members_as_percent_of_their_mean_size": 4.1}, "HSE06 against r²SCAN": {"on_each_member's_sign": {"agree": 2, "disagree": 0}, "on_each_pair's_order": {"agree": 1, "disagree": 0}, "mean_difference": 0.03, "mean_absolute_difference_as_percent_of_the_mean_size": 16.8, "mean_absolute_difference_in_changes_between_members_as_percent_of_their_mean_size": 20.7}}}, {"quantity": "the electrons' optical mass, in free electron masses", "methods_and_checks": ["Plane-wave PAW calculations in VASP 6.6.1 (our patched build) of ordered supercells with the undoped lattice, on r²SCAN's structures (with rVV10 in a layered host), with no spin–orbit coupling. Our own script unfolds their bands onto the host's. The masses missed our check against measured plasma energies: for 10 pairs of host and dopant, HSE06's median error was 32%, and the meta-GGAs' 19 to 34%. In HSE06, Mo in In₂O₃ got no mass, and counts as a miss. P in Ge was within 1%, Sn in In₂O₃ about 10% too light, C in GaAs 45% too heavy, and Nb in SrTiO₃ 65% too light. Two labs' masses for Al in ZnO themselves differ by a factor of 1.8. Between two shapes of cell, for 120 donors and acceptors in r²SCAN, the dopant's effect on the Fermi level differed by a median of 0.006 eV (2% of its depth), and for one in ten by over 0.04 eV (9%). Its effect on the mass differed by under 4% of the mass for nine in ten."], "members": [{"member": "1.23% of the O sites (6.2×10²⁰ cm⁻³)", "note": "Some starts went lower by distorting the host throughout the cell, and those forms weren't taken.", "r²SCAN": 0.734, "TASK": 0.762, "LAK": 0.768}, {"member": "2.08% of the O sites (1.0×10²¹ cm⁻³)", "note": "Some starts went lower by distorting the host throughout the cell, and those forms weren't taken.", "HSE06": 0.692, "r²SCAN": 0.753, "TASK": 0.777, "LAK": 0.785}, {"member": "4.17% of the O sites (2.1×10²¹ cm⁻³)", "note": "Some starts went lower by distorting the host throughout the cell, and those forms weren't taken. ", "HSE06": 0.777, "r²SCAN": 0.864, "TASK": 0.896, "LAK": 0.9}], "agreement": {"margin": 0.06, "all methods": {"on_each_member's_sign": {"agree": 3, "disagree": 0}, "on_each_pair's_order": {"agree": 2, "disagree": 0, "too_close_to_tell": 1}}, "TASK against r²SCAN": {"on_each_member's_sign": {"agree": 3, "disagree": 0}, "on_each_pair's_order": {"agree": 2, "disagree": 0, "too_close_to_tell": 1}, "mean_difference": 0.028, "mean_absolute_difference_as_percent_of_the_mean_size": 3.6, "mean_absolute_difference_in_changes_between_members_as_percent_of_their_mean_size": 6.2}, "LAK against r²SCAN": {"on_each_member's_sign": {"agree": 3, "disagree": 0}, "on_each_pair's_order": {"agree": 2, "disagree": 0, "too_close_to_tell": 1}, "mean_difference": 0.034, "mean_absolute_difference_as_percent_of_the_mean_size": 4.3, "mean_absolute_difference_in_changes_between_members_as_percent_of_their_mean_size": 3.1}, "HSE06 against r²SCAN": {"on_each_member's_sign": {"agree": 2, "disagree": 0}, "on_each_pair's_order": {"agree": 1, "disagree": 0}, "mean_difference": -0.074, "mean_absolute_difference_as_percent_of_the_mean_size": 9.2, "mean_absolute_difference_in_changes_between_members_as_percent_of_their_mean_size": 23.4}}}, {"quantity": "the electrons' optical mass over that of the undoped host's rigid bands with as many, less one, in %", "methods_and_checks": ["Plane-wave PAW calculations in VASP 6.6.1 (our patched build) of ordered supercells with the undoped lattice, on r²SCAN's structures (with rVV10 in a layered host), with no spin–orbit coupling. Our own script unfolds their bands onto the host's. Between two shapes of cell, for 120 donors and acceptors in r²SCAN, the dopant's effect on the Fermi level differed by a median of 0.006 eV (2% of its depth), and for one in ten by over 0.04 eV (9%). Its effect on the mass differed by under 4% of the mass for nine in ten."], "members": [{"member": "1.23% of the O sites (6.2×10²⁰ cm⁻³)", "note": "Some starts went lower by distorting the host throughout the cell, and those forms weren't taken.", "r²SCAN": 3.0, "TASK": 2.0, "LAK": 3.0}, {"member": "2.08% of the O sites (1.0×10²¹ cm⁻³)", "note": "Some starts went lower by distorting the host throughout the cell, and those forms weren't taken.", "HSE06": 1.0, "r²SCAN": 3.0, "TASK": 3.0, "LAK": 3.0}, {"member": "4.17% of the O sites (2.1×10²¹ cm⁻³)", "note": "Some starts went lower by distorting the host throughout the cell, and those forms weren't taken. ", "HSE06": 7.0, "r²SCAN": 11.0, "TASK": 12.0, "LAK": 10.0}], "agreement": {"margin": 8.0, "all methods": {"on_each_member's_sign": {"agree": 0, "disagree": 0, "too_close_to_tell": 3}, "on_each_pair's_order": {"agree": 0, "disagree": 0, "too_close_to_tell": 3}}, "TASK against r²SCAN": {"on_each_member's_sign": {"agree": 1, "disagree": 0, "too_close_to_tell": 2}, "on_each_pair's_order": {"agree": 0, "disagree": 0, "too_close_to_tell": 3}, "mean_difference": 0.0, "mean_absolute_difference_as_percent_of_the_mean_size": null, "mean_absolute_difference_in_changes_between_members_as_percent_of_their_mean_size": null}, "LAK against r²SCAN": {"on_each_member's_sign": {"agree": 1, "disagree": 0, "too_close_to_tell": 2}, "on_each_pair's_order": {"agree": 0, "disagree": 0, "too_close_to_tell": 3}, "mean_difference": -0.333, "mean_absolute_difference_as_percent_of_the_mean_size": null, "mean_absolute_difference_in_changes_between_members_as_percent_of_their_mean_size": null}, "HSE06 against r²SCAN": {"on_each_member's_sign": {"agree": 0, "disagree": 0, "too_close_to_tell": 2}, "on_each_pair's_order": {"agree": 0, "disagree": 0, "too_close_to_tell": 1}, "mean_difference": -3.0, "mean_absolute_difference_as_percent_of_the_mean_size": null, "mean_absolute_difference_in_changes_between_members_as_percent_of_their_mean_size": null}}}, {"quantity": "the lattice's mean linear strain over the dopants' density, in Å³", "methods_and_checks": ["r²SCAN in VASP 6.6.1 (our patched build): the stress of an ordered supercell, relaxed at the undoped lattice, over the host's stiffness. Against measured lattices, for 17 dopants in Si, Ge, diamond, GaAs, GaSb and two oxides, the median error in the strain over the dopants' density was 0.25 Å³, or 9%, with every sign right, which passed our check. In those oxides, Nb's in SrTiO₃ was 1% too large, and Sn's in In₂O₃ 37% too small. It has no layered host."], "members": [{"member": "1.23% of the O sites (6.2×10²⁰ cm⁻³)", "note": "Some starts went lower by distorting the host throughout the cell, and those forms weren't taken.", "r²SCAN": 0.93}, {"member": "2.08% of the O sites (1.0×10²¹ cm⁻³)", "note": "Some starts went lower by distorting the host throughout the cell, and those forms weren't taken.", "r²SCAN": 0.97}, {"member": "4.17% of the O sites (2.1×10²¹ cm⁻³)", "note": "Some starts went lower by distorting the host throughout the cell, and those forms weren't taken. ", "r²SCAN": 0.91}]}]}